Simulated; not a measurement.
{"formula": "NbNiP", "space_group": "Pnma", "property": "orbital make-up of the electronic states", "method": {"name": "r²SCAN, with Löwdin's projections of the states", "program": "our DFT code", "known_error": "In our tests on 61 crystals, our DFT code and VASP agreed within 0.05 eV on a centre and 1 point on a share nine times in ten, but another choice of orbitals often changes a share by 10 to 60% of itself, and typically moves a centre by 0.1 eV, or by 0.3 for an early metal's d and 0.7 for a metal's p."}, "notes": ["Our DFT code projects the states on free atoms' orbitals, made orthogonal by Löwdin's method, and our own script averages over energy, so counts and shares are approximate.", "A shell's centre is the mean energy of the middle 80% of its filled states, over all its element's atoms, and its marks are the means around their 10% and 90% points. Its count includes its share of the bonds, so a formally empty shell has one too.", "Energies are from the Fermi level, and states are counted down to −12 eV, or −17 for Nb 4d and P 3p. A shell may have gaps between its marks, so its centre is a mean and needn't be a level. Weight in a distant band can pull a mark far out, and the centre too.", "Densities of states are of both spins, and are converged to about 5%, except beside narrow peaks and in dips. Those at the Fermi level are averaged over about 0.1 eV, so beside a steep edge they take in its tail.", "The rest of the states lies in shells that aren't named, such as most elements' outer s, or in no orbital, as between the atoms. Most metals' empty p shells aren't projected on, so their neighbours' counts and shares take in part of that weight."], "values": {"filled_shells": {"Nb 4d": {"electrons_per_atom": 4.5, "centre_eV": -3.36, "lower_mark_eV": -8.1, "upper_mark_eV": -0.6}, "Ni 3d": {"electrons_per_atom": 8.8, "centre_eV": -2.81, "lower_mark_eV": -4.9, "upper_mark_eV": -1.1}, "P 3p": {"electrons_per_atom": 3.7, "centre_eV": -5.75, "lower_mark_eV": -7.6, "upper_mark_eV": -2.8}}, "states_at_the_fermi_level_per_eV_per_atom": 0.17, "mean_states_per_eV_per_atom_in_ranges_from_the_fermi_level": {"−1.5 to 0 eV": 0.55, "−0.3 to 0 eV": 0.35, "0 to 0.3 eV": 0.27, "0 to 1.5 eV": 0.57}, "shares_at_the_fermi_level_percent": {"Nb 4d": 53, "Ni 3d": 32, "P 3p": 9, "the rest": 6}, "states_at_the_fermi_level_per_eV_per_atom_of_its_element": {"Nb 4d": 0.27, "Ni 3d": 0.16, "P 3p": 0.047}}, "structure": {"cell": {"a": 6.115, "b": 3.577, "c": 7.058}, "sites": [["Nb", "4c", 0.0209, 0.25, 0.1667], ["Ni", "4c", 0.1508, 0.25, 0.5684], ["P", "4c", 0.2842, 0.25, 0.879]], "relaxed_in": "r²SCAN", "starting_structure": "a calculated one from the Materials Project"}, "ground_state": {"method": "r²SCAN", "program": "our DFT code", "energy_above_hull_meV_per_atom": 0, "magnetic_order": "none"}, "notes_on_the_results": {"notes": ["Within 1.5 eV of the Fermi level the density of states, per eV and atom and averaged over about 0.1 eV, is highest (0.97) at −0.90 eV. It stays above half of that from −1.03 to −0.23 eV. Within 1.5 eV of the Fermi level it is lowest (0.15) at +0.05 eV."]}, "run_times": {"this_property": ["Our DFT code, r²SCAN single point with density of states (12 atoms, 300 k-points, 1,980-point k-mesh for the density of states): 43 s on 16 vCPUs (Intel Xeon)."]}}